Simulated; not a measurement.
{"series": "Ions by the loss of OMe from MCl(OMe)3, in the gas", "what_changes": "the central atom, M", "about": "These values are gathered from the members' own records, and the series may have further members that aren't given here. A pair of members is compared in the methods that have both. The methods disagree on it if two put it in opposite orders, each by more than any stated margin, and it's otherwise too close to tell if one is within that margin. Signs are counted likewise. A percentage is null where the mean size is within the margin. Agreement between methods doesn't show that they're right.", "quantities": [{"quantity": "the threshold at 0 K of dissociative attachment, with the electron on what is lost, in eV", "methods_and_checks": ["A threshold is the least energy that an electron has to bring for the parts at rest, with no barrier or resonance calculated, and a negative one means that the step gives out energy. Single points in PySCF, in a triple-zeta basis with diffuse functions (quadruple zeta for CCSD(T)), on ωB97X-D3(BJ) structures, with a shared spin–orbit shift and, unless the value is vertical, zero-point energy. A member may never have been made. Each ion has the lowest form that any start reached. Other isomers weren't searched for, and may lie lower. Thresholds of attachment aren't checked against measurements."], "members": [{"member": "e⁻ + TiCl(OMe)3 → TiCl(OMe)2 + OCH3⁻", "ωB97M-V": 2.34, "PBE0-D3(BJ)": 2.45, "r²SCAN-D4": 2.7, "B2GP-PLYP-D3(BJ)": 2.66}, {"member": "e⁻ + ZrCl(OMe)3 → ZrCl(OMe)2 + OCH3⁻", "ωB97M-V": 3.38, "PBE0-D3(BJ)": 3.32, "r²SCAN-D4": 3.28, "B2GP-PLYP-D3(BJ)": 3.47}, {"member": "e⁻ + HfCl(OMe)3 → HfCl(OMe)2 + OCH3⁻", "ωB97M-V": 3.68, "PBE0-D3(BJ)": 3.58, "r²SCAN-D4": 3.55, "B2GP-PLYP-D3(BJ)": 3.74}, {"member": "e⁻ + SiCl(OMe)3 → SiCl(OMe)2 + OCH3⁻", "ωB97M-V": 3.8, "PBE0-D3(BJ)": 3.56, "r²SCAN-D4": 3.49, "B2GP-PLYP-D3(BJ)": 3.73, "CCSD(T)": 3.8}], "agreement": {"margin": 0.05, "all methods": {"on_each_member's_sign": {"agree": 4, "disagree": 0}, "on_each_pair's_order": {"agree": 5, "disagree": 1}}, "PBE0-D3(BJ) against ωB97M-V": {"on_each_member's_sign": {"agree": 4, "disagree": 0}, "on_each_pair's_order": {"agree": 5, "disagree": 0, "too_close_to_tell": 1}, "mean_difference": -0.0725, "mean_absolute_difference_as_percent_of_the_mean_size": 3.9, "mean_absolute_difference_in_changes_between_members_as_percent_of_their_mean_size": 23.3}, "r²SCAN-D4 against ωB97M-V": {"on_each_member's_sign": {"agree": 4, "disagree": 0}, "on_each_pair's_order": {"agree": 5, "disagree": 1}, "mean_difference": -0.045, "mean_absolute_difference_as_percent_of_the_mean_size": 6.8, "mean_absolute_difference_in_changes_between_members_as_percent_of_their_mean_size": 43.6}, "B2GP-PLYP-D3(BJ) against ωB97M-V": {"on_each_member's_sign": {"agree": 4, "disagree": 0}, "on_each_pair's_order": {"agree": 5, "disagree": 0, "too_close_to_tell": 1}, "mean_difference": 0.1, "mean_absolute_difference_as_percent_of_the_mean_size": 4.1, "mean_absolute_difference_in_changes_between_members_as_percent_of_their_mean_size": 25.6}}}, {"quantity": "the threshold at 0 K of dissociative ionisation, in eV", "methods_and_checks": ["A threshold is the least energy that an electron has to bring for the parts at rest, with no barrier or resonance calculated, and a negative one means that the step gives out energy. Single points in PySCF, in a triple-zeta basis with diffuse functions (quadruple zeta for CCSD(T)), on ωB97X-D3(BJ) structures, with a shared spin–orbit shift and, unless the value is vertical, zero-point energy. A member may never have been made. Each ion has the lowest form that any start reached. Other isomers weren't searched for, and may lie lower. The check that follows covers only the members that are marked as within it. On 16 measured thresholds of dissociative ionisation (of halomethanes, three hydrides and three carbonyls), ωB97M-V is off by a mean of 0.25 eV (2.1%), which passes the limit of 3% that was set beforehand, as do its trends."], "members": [{"member": "e⁻ + TiCl(OMe)3 → TiCl(OMe)2⁺ + OCH3 + 2 e⁻", "ωB97M-V": 11.32, "PBE0-D3(BJ)": 11.18, "r²SCAN-D4": 11.18, "B2GP-PLYP-D3(BJ)": 11.31}, {"member": "e⁻ + ZrCl(OMe)3 → ZrCl(OMe)2⁺ + OCH3 + 2 e⁻", "ωB97M-V": 11.33, "PBE0-D3(BJ)": 11.15, "r²SCAN-D4": 11.1, "B2GP-PLYP-D3(BJ)": 11.39}, {"member": "e⁻ + HfCl(OMe)3 → HfCl(OMe)2⁺ + OCH3 + 2 e⁻", "ωB97M-V": 11.64, "PBE0-D3(BJ)": 11.47, "r²SCAN-D4": 11.47, "B2GP-PLYP-D3(BJ)": 11.7}, {"member": "e⁻ + SiCl(OMe)3 → SiCl(OMe)2⁺ + OCH3 + 2 e⁻", "ωB97M-V": 11.82, "PBE0-D3(BJ)": 11.7, "r²SCAN-D4": 11.68, "B2GP-PLYP-D3(BJ)": 11.82, "CCSD(T)": 11.97}], "agreement": {"margin": 0.05, "all methods": {"on_each_member's_sign": {"agree": 4, "disagree": 0}, "on_each_pair's_order": {"agree": 5, "disagree": 1}}, "PBE0-D3(BJ) against ωB97M-V": {"on_each_member's_sign": {"agree": 4, "disagree": 0}, "on_each_pair's_order": {"agree": 5, "disagree": 0, "too_close_to_tell": 1}, "mean_difference": -0.153, "mean_absolute_difference_as_percent_of_the_mean_size": 1.3, "mean_absolute_difference_in_changes_between_members_as_percent_of_their_mean_size": 11.6}, "r²SCAN-D4 against ωB97M-V": {"on_each_member's_sign": {"agree": 4, "disagree": 0}, "on_each_pair's_order": {"agree": 5, "disagree": 0, "too_close_to_tell": 1}, "mean_difference": -0.17, "mean_absolute_difference_as_percent_of_the_mean_size": 1.5, "mean_absolute_difference_in_changes_between_members_as_percent_of_their_mean_size": 16.6}, "B2GP-PLYP-D3(BJ) against ωB97M-V": {"on_each_member's_sign": {"agree": 4, "disagree": 0}, "on_each_pair's_order": {"agree": 5, "disagree": 0, "too_close_to_tell": 1}, "mean_difference": 0.0275, "mean_absolute_difference_as_percent_of_the_mean_size": 0.3, "mean_absolute_difference_in_changes_between_members_as_percent_of_their_mean_size": 14.9}}}, {"quantity": "the threshold at 0 K of dissociative attachment, with the electron on what remains, in eV", "methods_and_checks": ["A threshold is the least energy that an electron has to bring for the parts at rest, with no barrier or resonance calculated, and a negative one means that the step gives out energy. Single points in PySCF, in a triple-zeta basis with diffuse functions (quadruple zeta for CCSD(T)), on ωB97X-D3(BJ) structures, with a shared spin–orbit shift and, unless the value is vertical, zero-point energy. A member may never have been made. Each ion has the lowest form that any start reached. Other isomers weren't searched for, and may lie lower. Thresholds of attachment aren't checked against measurements."], "members": [{"member": "e⁻ + TiCl(OMe)3 → TiCl(OMe)2⁻ + OCH3", "note": "The methods disagree on the spin of TiCl(OMe)2⁻: in CCSD(T) the singlet, at the neutral's structure, is 0.08 eV below the relaxed triplet that is given, in electronic energy. The singlet of TiCl(OMe)2⁻ lies too close to its triplet to be sure of its spin.", "ωB97M-V": 3.18, "PBE0-D3(BJ)": 3.25, "r²SCAN-D4": 3.64, "B2GP-PLYP-D3(BJ)": 3.7}, {"member": "e⁻ + ZrCl(OMe)3 → ZrCl(OMe)2⁻ + OCH3", "ωB97M-V": 4.28, "PBE0-D3(BJ)": 4.23, "r²SCAN-D4": 4.25, "B2GP-PLYP-D3(BJ)": 4.39}, {"member": "e⁻ + HfCl(OMe)3 → HfCl(OMe)2⁻ + OCH3", "ωB97M-V": 4.53, "PBE0-D3(BJ)": 4.42, "r²SCAN-D4": 4.48, "B2GP-PLYP-D3(BJ)": 4.6}, {"member": "e⁻ + SiCl(OMe)3 → SiCl(OMe)2⁻ + OCH3", "ωB97M-V": 3.09, "PBE0-D3(BJ)": 3.02, "r²SCAN-D4": 3.06, "B2GP-PLYP-D3(BJ)": 3.28, "CCSD(T)": 3.29}], "agreement": {"margin": 0.05, "all methods": {"on_each_member's_sign": {"agree": 4, "disagree": 0}, "on_each_pair's_order": {"agree": 6, "disagree": 0}}, "PBE0-D3(BJ) against ωB97M-V": {"on_each_member's_sign": {"agree": 4, "disagree": 0}, "on_each_pair's_order": {"agree": 6, "disagree": 0}, "mean_difference": -0.04, "mean_absolute_difference_as_percent_of_the_mean_size": 2.0, "mean_absolute_difference_in_changes_between_members_as_percent_of_their_mean_size": 10.3}, "r²SCAN-D4 against ωB97M-V": {"on_each_member's_sign": {"agree": 4, "disagree": 0}, "on_each_pair's_order": {"agree": 6, "disagree": 0}, "mean_difference": 0.0875, "mean_absolute_difference_as_percent_of_the_mean_size": 3.8, "mean_absolute_difference_in_changes_between_members_as_percent_of_their_mean_size": 28.2}, "B2GP-PLYP-D3(BJ) against ωB97M-V": {"on_each_member's_sign": {"agree": 4, "disagree": 0}, "on_each_pair's_order": {"agree": 6, "disagree": 0}, "mean_difference": 0.222, "mean_absolute_difference_as_percent_of_the_mean_size": 5.9, "mean_absolute_difference_in_changes_between_members_as_percent_of_their_mean_size": 26.4}}}]}